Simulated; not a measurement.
{"material": "amorphous Si₅₉Ca₂₆B₁₅ oxynitride with 39% N", "nominal_atomic_percent": {"B": 6.27, "Ca": 10.86, "N": 22.7, "O": 35.51, "Si": 24.65}, "how_its_cells_were_made": "The learned potential PET-MAD-S 1.6 cooled 6 melts of about 98 atoms (starting temperature 3600 to 4400 K) at 100 to 120 K/ps, with its pressure corrected to DFT's, to 45% of their starting temperature, and then to 300 K in a few ps. VASP, in r²SCAN+rVV10 without spin, then relaxed each glass's atoms and volume at 0 K. Springs kept the hot anions from pairing. So fast a quench leaves more disorder than a real glass has, and the composition may really crystallise or unmix.", "caution": "Some of these results are doubtful; see the notes after them.", "cell": "Number 6 of 6. One cell's values scatter about the glass's.", "atoms_in_the_cell": {"B": 7, "Ca": 11, "N": 23, "O": 35, "Si": 24}, "structure": {"method": "A learned potential's quench, last relaxed in r²SCAN+rVV10 by our DFT code.", "cubic_cell_side_angstrom": 10.723, "positions_angstrom": {"B": [[5.87, 0.04, 2.94], [2.04, 0.54, 6.18], [6.25, 5.6, 4.18], [0.69, 5.74, 3.06], [3.9, 1.99, 0.27], [8.26, 0.6, 3.45], [4.23, 5.37, 5.58]], "Ca": [[7.01, 2.07, 5.6], [9.69, 10.33, 5.95], [5.23, 7.13, 1.87], [6.6, 3.21, 2.29], [3.46, 3.97, 2.47], [1.93, 6.87, 7.61], [3.35, 9.77, 9.85], [0.24, 8.61, 2.6], [6.97, 10.35, 8.8], [1.7, 3.95, 5.51], [9.9, 3.12, 3.36]], "N": [[5.6, 5.75, 5.48], [6.99, 1.89, 9.36], [3.51, 4.88, 6.71], [1.05, 2.58, 8.84], [2.35, 2.08, 3.68], [4.44, 0.17, 3.17], [0.88, 0.85, 6.68], [3.22, 0.24, 5.59], [9.38, 3.6, 9.88], [8.88, 10.26, 2.52], [1.32, 6.5, 5.45], [8.08, 7.54, 1.91], [8.39, 8.89, 9.98], [5.0, 2.72, 0.74], [9.09, 6.24, 10.5], [10.14, 6.35, 3.41], [6.89, 0.96, 3.35], [6.29, 7.11, 10.57], [3.18, 8.5, 4.14], [3.76, 1.37, 9.7], [7.58, 4.93, 7.36], [8.62, 4.57, 1.92], [2.42, 2.04, 0.88]], "O": [[0.37, 5.37, 8.81], [3.69, 8.83, 1.38], [8.98, 1.15, 0.21], [0.1, 1.31, 2.01], [10.43, 8.58, 4.85], [9.45, 1.54, 8.31], [10.57, 9.76, 0.46], [1.28, 6.29, 0.24], [7.04, 7.69, 6.77], [10.24, 10.06, 8.32], [7.45, 10.33, 6.53], [5.28, 9.23, 5.55], [5.65, 5.07, 3.08], [3.58, 7.39, 9.81], [1.36, 0.3, 9.49], [0.23, 7.89, 9.34], [3.46, 5.59, 4.38], [8.61, 3.77, 5.07], [3.7, 5.68, 1.13], [7.53, 6.09, 4.05], [10.21, 3.89, 7.06], [9.51, 6.22, 6.08], [4.86, 2.45, 4.73], [5.24, 9.01, 8.84], [7.65, 8.81, 4.4], [1.03, 4.45, 3.14], [1.69, 6.74, 2.84], [3.01, 8.61, 6.94], [1.91, 10.37, 2.51], [3.0, 5.1, 9.29], [9.06, 1.16, 4.39], [6.24, 9.5, 2.36], [5.25, 6.28, 8.14], [5.15, 3.71, 8.79], [6.95, 4.22, 10.72]], "Si": [[5.24, 7.52, 9.38], [8.89, 4.71, 6.38], [10.68, 6.41, 9.99], [2.47, 6.93, 4.29], [8.52, 4.65, 0.2], [2.12, 1.74, 9.88], [8.57, 6.04, 2.77], [6.84, 9.0, 5.82], [9.98, 9.19, 9.67], [8.6, 2.08, 9.61], [10.61, 3.8, 8.67], [10.47, 6.98, 5.05], [3.38, 9.59, 2.74], [4.21, 4.84, 8.22], [5.96, 3.03, 10.04], [3.78, 1.35, 4.29], [6.56, 6.12, 6.9], [9.78, 0.26, 1.25], [1.76, 1.32, 2.29], [0.31, 0.93, 8.31], [7.9, 7.53, 0.09], [2.88, 6.09, 10.6], [7.74, 8.98, 2.77], [3.67, 9.26, 5.66]]}}, "density": {"method": "The volume that VASP's r²SCAN+rVV10 gave after the learned potential's quench.", "known_error": "It was 4% from the measured density (root mean square) in 45 oxide glasses and dense films.", "g_per_cm3": 2.79}, "thermal_conductivity": {"method": "Calculated by the harmonic theory of Allen and Feldman, in r²SCAN+rVV10 without spin, by our plane-wave PAW DFT code. That relaxed the cell's atoms again at its volume, to 0.003 eV/Å, and found its force constants by perturbation theory, at 500 eV and Γ. They were interpolated to 4×4×4 wavevectors, with the long-ranged forces of the Born charges. A mode's diffusivity sums its couplings to the others by the heat flux, and we gave that sum's delta function a Gaussian's standard deviation of 1.5 meV, which is four spacings of the lower half of the modes. The modes have Bose–Einstein statistics, and the structure is frozen at every temperature. Anharmonicity, the long free paths of sound waves, any electrons' heat and a film's interfaces are left out.", "known_error": "It usually reads low, and it failed its check on films. For about 55 bulk oxide glasses at room temperature, it gave a median 0.8 of the measured value, and 0.65 to 1.1 for eight in ten. About a quarter of those were measured as diffusivities, which we multiplied by our own heat capacities. For 19 oxide and nitride films the median was 0.8 too, but that range was 0.5 to 1.6, and it predicted the changes between one laboratory's films no better than assuming none. In–Zn and In–Ga–Zn oxides read 0.45 to 0.75, and no oxide of Hf or Zr could be checked. Other temperatures are nearly unchecked, and the cold values can be much lower still, as Si₃N₄'s was at 100 K.", "at_300_k_w_per_m_k": 0.992, "along_x_y_and_z_at_300_k_w_per_m_k": [1.18, 0.972, 0.828], "by_temperature_w_per_m_k": {"100 K": 0.477, "150 K": 0.681, "200 K": 0.821, "250 K": 0.92, "300 K": 0.992, "400 K": 1.09, "500 K": 1.15, "600 K": 1.18}}, "dielectric_response": {"method": "Perturbation theory in r²SCAN+rVV10 by our DFT code, on a shifted 2×2×2 mesh, with the ions' part from the harmonic modes at Γ. One soft mode can dominate that part in a cell.", "known_error": "These weren't themselves checked against measurements. In 356 oxide cells both constants were a median 2% above those of a method in VASP, whose static constant erred by about 25% against measured oxides. That one was 1.6 to 1.8 times too high for five of nine films with much La or Zr, and only 0.4 to 0.6 of the four highest measured constants, those of Nb₂O₅, SrTa₂O₆, LaLuO₃ and a bismuth borate.", "electronic_dielectric_constant": 3.13, "static_dielectric_constant": 8.21, "mean_born_charges_e": {"B": 1.9, "Ca": 2.4, "N": -2.18, "O": -1.89, "Si": 3.19}}, "notes_on_the_results": {"caution": ["In this cell, as last relaxed in r²SCAN+rVV10 by our DFT code, boron has only two neighbours within 2 Å at 1 of 7 sites. The learned potential's fast quench often leaves such atoms, which a real glass needn't have. In r²SCAN+rVV10, cells with them typically have a harmonic mode at 1,800 to 2,100 cm⁻¹, which cells without them lack."]}, "run_times": ["r²SCAN+rVV10 relaxation, perturbation theory with a field and Allen–Feldman sums in our DFT code (100 atoms): 372 s on 16 vCPUs (AMD EPYC)."]}